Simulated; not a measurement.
{"formula": "Sr3PdGa10O20", "space_group": "C2/m", "property": "refractive index and optical absorption", "method": {"name": "r²SCAN by independent particles, moved to HSE06's gap, without excitons, local fields, phonons or spin–orbit coupling", "program": "dft", "known_error": "In our tests on 54 crystals with direct gaps over 1.2 eV, it missed the refractive index measured below the gap by 3% on average, while Abbe numbers were about a quarter too high, and absorption near the edge was often only half the measured."}, "notes": ["If this gap lies between the filled and the empty d levels of Pd, excitations within that shell can absorb light far below it.", "The onsets share the error of HSE06's gap. We have no test on such crystals, and in our tests on nine compounds of Pd, Pt or Ir without moments, none an oxide, fluoride or chloride, HSE06 missed the measured gap by 0.3 eV on average, either way.", "Coordinates of k are in the reciprocal axes of the conventional cell.", "The remaining notes are on the crystal's structure and ground state.", "In our tests on compounds of Rh, Ir, Pd, Pt or Au with oxygen or a halogen, the gap in r²SCAN was typically 30 to 50% narrower than HSE06's, which may itself be too wide."], "values": {"refractive_index_at_long_wavelengths": 1.85, "electronic_permittivity": 3.43, "refractive_index_at_589_nm": 1.89, "refractive_index_at_589_nm_by_polarisation": {"perpendicular to the bc plane": 1.85, "along b": 1.89, "along c": 1.93}, "birefringence_at_long_wavelengths": 0.07, "birefringence_at_589_nm": 0.08, "abbe_number": 30, "onset_of_direct_absorption_at_1_per_μm_eV": 4.19, "onset_above_band_gap_eV": 0.36, "onset_of_direct_absorption_at_10_per_μm_eV": 4.51, "direct_absorption_at_589_nm_per_μm": 0, "efficiency_of_an_ideal_solar_cell_0.5_μm_thick_by_direct_absorption_percent": 0.0}, "structure": {"cell": {"a": 15.509, "b": 11.621, "c": 5.153, "beta": 108.75}, "sites": [["Sr", "2a", 0, 0, 0], ["Sr", "4i", 0.2749, 0, 0.291], ["Pd", "2b", 0, 0.5, 0], ["Ga", "4h", 0, 0.3672, 0.5], ["Ga", "8j", 0.1385, 0.2838, 0.168], ["Ga", "8j", 0.1424, 0.1361, 0.6549], ["O", "4i", 0.0943, 0, 0.4948], ["O", "4i", 0.4326, 0, 0.6019], ["O", "8j", 0.0752, 0.382, 0.8876], ["O", "8j", 0.0802, 0.2528, 0.4248], ["O", "8j", 0.1408, 0.1407, 0.011], ["O", "8j", 0.2407, 0.3632, 0.3493]], "relaxed_in": "r²SCAN", "starting_structure": "a guess, made by putting other elements into another crystal's structure, and relaxing or resizing it with learned potentials"}, "ground_state": {"method": "r²SCAN", "program": "dft", "energy_above_hull_meV_per_atom": 0, "magnetic_order": "none"}, "notes_on_the_results": {"notes": ["Every transition is moved up by 1.39 eV, which makes the least direct gap 3.86 eV, as in HSE06. The band gap in HSE06 is 3.83 eV, and without phonons nothing is absorbed between the two.", "The transition across r²SCAN's least direct gap, at the zone-boundary point k = (0.5, 0.5, −0.5), is forbidden or nearly so: its Kane energy 2|p|²/m is under 0.01 eV. The first transition at that point whose mean Kane energy is 1 eV or more lies 2.86 eV higher.", "Direct absorption that is under 1 per μm, but can still matter in a thick piece, begins at the least direct gap of 3.86 eV.", "The polarisations' onsets lie close together: their spread, from where one reaches 1 per μm to where all do, is 0.06 eV.", "Up to 11 eV, the mean ε₂, smoothed by 0.1 eV, has a peak of 2.9 at 5.7 eV."]}, "run_times": {"this_property": ["HSE06 single point with band energies (34 atoms, 24 k-points, bands at 1 k-point): 33 s on 16 vCPUs (AMD EPYC).", "r²SCAN single point with independent-particle optics (34 atoms, 40 k-points, 20-point k-mesh for the optics, 266 bands, k·p interpolation between the k-points): 36 s on 16 vCPUs (AMD EPYC).", "r²SCAN single point with independent-particle optics (34 atoms, 40 k-points, 1 k-point for the optics, 68 empty bands): 13 s on 16 vCPUs (AMD EPYC).", "Together these used 22 vCPU-minutes."]}}